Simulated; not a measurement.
{"formula": "Ca2PtGe2", "space_group": "P4/mbm", "property": "orbital make-up of the electronic states", "method": {"name": "r²SCAN, with Löwdin's projections of the states", "program": "our DFT code", "known_error": "In our tests on 61 crystals, our DFT code and VASP agreed within 0.05 eV on a centre and 1 point on a share nine times in ten, but another choice of orbitals often changes a share by 10 to 60% of itself, and typically moves a centre by 0.1 eV, or by 0.3 for an early metal's d and 0.7 for a metal's p."}, "notes": ["Our DFT code projects the states on free atoms' orbitals, made orthogonal by Löwdin's method, and our own script averages over energy, so counts and shares are approximate.", "A shell's centre is the mean energy of the middle 80% of its filled states, over all its element's atoms, and its marks are the means around their 10% and 90% points. Its count includes its share of the bonds, so a formally empty shell has one too.", "Energies are from the Fermi level, and states are counted down to −12 eV, or −17 for Ge 4s and Ge 4p. A shell may have gaps between its marks, so its centre is a mean and needn't be a level. Weight in a distant band can pull a mark far out, and the centre too.", "Densities of states are of both spins, and are converged to about 5%, except beside narrow peaks and in dips. Those at the Fermi level are averaged over about 0.1 eV, so beside a steep edge they take in its tail.", "The rest of the states lies in shells that aren't named, such as most elements' outer s, or in no orbital, as between the atoms. Most metals' empty p shells aren't projected on, so their neighbours' counts and shares take in part of that weight.", "The empty d shell of Ca is projected on for the shares, and not for the counts.", "The d shell of Ca is wide enough to take in part of the neighbours' states, so its weight at the Fermi level can be too high.", "These states are calculated without spin–orbit coupling, which would split Pt 5d."], "caution": "The crystal's structure or ground state is in some doubt; see the notes after the results.", "structure": {"cell": {"a": 6.707, "c": 4.628}, "sites": [["Ca", "4g", 0.1714, 0.6714, 0], ["Pt", "2b", 0, 0, 0.5], ["Ge", "4h", 0.3635, 0.8635, 0.5]], "relaxed_in": "r²SCAN", "starting_structure": "a calculated one from the Alexandria database"}, "values": {"filled_shells": {"Pt 5d": {"electrons_per_atom": 9.1, "centre_eV": -3.56, "lower_mark_eV": -4.9, "upper_mark_eV": -2.2}, "Ge 4s": {"electrons_per_atom": 1.6, "centre_eV": -8.82, "lower_mark_eV": -10.6, "upper_mark_eV": -4.5}, "Ge 4p": {"electrons_per_atom": 3.5, "centre_eV": -2.8, "lower_mark_eV": -5.9, "upper_mark_eV": -0.8}}, "states_at_the_fermi_level_per_eV_per_atom": 0.23, "mean_states_per_eV_per_atom_in_ranges_from_the_fermi_level": {"−1.5 to 0 eV": 0.37, "−0.3 to 0 eV": 0.22, "0 to 0.3 eV": 0.39, "0 to 1.5 eV": 0.46}, "shares_at_the_fermi_level_percent": {"Ca 3d": 41, "Ge 4p": 29, "Pt 5d": 16, "Ge 4s": 5, "the rest": 9}, "states_at_the_fermi_level_per_eV_per_atom_of_its_element": {"Ca 3d": 0.24, "Pt 5d": 0.18, "Ge 4s": 0.03, "Ge 4p": 0.17}}, "ground_state": {"method": "r²SCAN", "program": "our DFT code", "energy_above_hull_meV_per_atom": 63, "magnetic_order": "none"}, "notes_on_the_results": {"notes": ["Within 1.5 eV of the Fermi level the density of states, per eV and atom and averaged over about 0.1 eV, is highest (0.63) at −1.45 eV. Within 1.5 eV of the Fermi level it is lowest (0.22) at −0.10 eV.", "The remaining notes are on the crystal's structure and ground state.", "Another structure of this formula, one from OQMD in space group C2/m, lies 62 meV per atom below the crystal."]}, "run_times": {"this_property": ["Our DFT code, r²SCAN single point with density of states, 2 runs (10 atoms, 288 k-points, 1,400-point k-mesh for the density of states): 24 s each on 16 vCPUs (Intel Xeon).", "Of these, the runs added for the analysis of the shells (methods run: r²SCAN) used 6.4 vCPU-minutes.", "Of these, the runs added for the analysis of the Fermi level (methods run: r²SCAN) used 6.4 vCPU-minutes.", "A calculation may also rest on runs that weren't added for it."]}}